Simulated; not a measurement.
{"material": "Pb(001) on Ti-ended PbTiO₃(100) (tetragonal perovskite structure)", "family": "metal films on oxides and halides", "design": {"metal": "Pb(001)", "substrate": "PbTiO3(100):Ti"}, "interface": "Pb(001) on Ti-ended PbTiO₃(100) (tetragonal perovskite structure)", "metal_structure": "fcc", "model": "A clean film on a clean face, at 0 K. It is strained to a common cell with at least six of its atoms to a layer, and never to a smaller one or a multiple of that, even where the two lattices match, so it usually meets the face at many different sites. The work of adhesion is the work to part them, or twice the metal's surface energy if that is less. The contact angle follows from it by the Young–Dupré equation.", "method": "r²SCAN+rVV10 with PAW at 450 eV, in the DFT code. The learned potential PET-MAD searched for the face's reconstruction and the film's placing, and DFT relaxed the lowest that it found, with the ceramic's lower half held and the film's outer layers rigid. There is no dipole correction. Each material's crystal and surface energy, and an insulator's band edges, were calculated once beforehand, and aren't among this design's timed runs.", "check_against_measurements": {"summary": "The work of adhesion was compared with published wetting, mostly read at second hand (Harding 1970, Ogino 1973, Li 1992, Gladkikh 2015, and others). Nearly all is of liquid drops, whose works were divided by 0.78, the median ratio of the liquids' measured tensions to the calculated surface energies. On 46 pairs, changes were 0.73 J/m² off, against 0.84 for predicting none, but changes of substrate alone were no better than predicting none, and Fe, Co and Ni on silica came out about 1 J/m² too low. So the least change is supported only for a change of metal. A single contact angle, fitted to all pairs, does better, at 0.60. Pairs that reacted in the laboratory were left out, though some are allowed here, such as Ti on MgO. The angle was not scored, and the height and the barrier are unchecked. Three pairs that were found later, on Y₂O₃ and BaTiO₃, were missed by 0.4 to 0.6 J/m², and leave those figures nearly as they are. Only 16 of the listed crystals were compared, so the rest are unchecked, as are films of Sb, Bi and compounds.", "properties": {"work of adhesion": {"bar": "missed, with an error in a change of 0.73 J/m² where at most 0.45 was allowed, and 73% of signs right where 80% were needed", "least_change_taken_as_resolved": "0.8 J/m²"}}, "failed": {"a work of adhesion's change between two substrates": "an error in a change of 0.68 J/m², against a bar of 0.45 and 0.60 for predicting no change"}}, "warnings": ["This face's ending names its highest atoms, or an ionic crystal's highest cation, which needn't make up its whole outer plane.", "A barrier below about 1 eV may be no barrier at all, since r²SCAN's Fermi level stops near its own conduction edge, which lies up to 0.8 eV below HSE06's.", "There is no Hubbard U, and no spin unless the metal is a magnet, so electrons that pass to the oxide's cations are poorly described.", "There is no spin–orbit coupling, which weakens the bonds of metallic bismuth, and lowers the conduction edge of a compound of lead or bismuth."], "work_of_adhesion_J_per_m2": 0.49, "work_to_part_J_per_m2": 0.49, "work_to_part_before_sides_relax_J_per_m2": 0.54, "work_to_part_by_PET_MAD_J_per_m2": 0.2, "given_back_as_sides_relax_J_per_m2": {"film": 0.03, "ceramic": 0.02}, "contact_angle_degrees": 88, "metal_surface_energy_J_per_m2": 0.47, "ceramic_surface_energy_mean_of_both_faces_J_per_m2": 1.07, "first_layer_above_highest_ceramic_atom_angstrom": 2.74, "first_layer_to_nearest_ceramic_atom": {"Pb–Ti": {"least_angstrom": 3.21, "mean_angstrom": 3.45, "film_atoms": 8, "film_atoms_near_the_least": 5, "near_means_within_angstrom": 0.35}, "Pb–O": {"least_angstrom": 2.88, "mean_angstrom": 3.12, "film_atoms": 8, "film_atoms_near_the_least": 6, "near_means_within_angstrom": 0.35}, "Pb–Pb": {"least_angstrom": 4.56, "mean_angstrom": 5.01, "film_atoms": 8, "film_atoms_near_the_least": 2, "near_means_within_angstrom": 0.35}}, "in_the_top_angstrom_of_a_cell_of_the_bare_face": "2 O and 1 Ti", "area_angstrom2": 98.0, "film_principal_strains": [0.0636, -0.0616], "angle_as_laid_between_film_shortest_in_plane_bond_and_face_shortest_repeat_degrees": 28.5, "k_mesh": [3, 2, 1], "electron_barrier_with_HSE06_edges_eV": 1.0, "ceramic_HSE06_gap_on_its_mesh_eV": 2.93, "barrier_range_over_the_middle_atoms_eV": 0.29, "barrier_definition": "The bulk's HSE06 conduction edge, lined up on the electrostatic potential at the slab's middle atoms, less the slab's r²SCAN+rVV10 Fermi level. The range is the span of those atoms' line-ups. That span is between single sites of a thin, relaxed slab, and isn't the mean's error. In 173 test designs the innermost atoms alone moved the mean by at most about 0.25 eV.", "bulk_HSE06_and_r2SCAN_edges_seconds_on_16_CPUs": 9, "crystals": ["PbTiO₃ is indexed in P4mm, with a = 3.874 Å, c = 4.215 Å, as DFT relaxed it. It started from the Crystallography Open Database's entry 2107521, which PET-MAD relaxed first."], "structure_relaxed_by_PET_MAD": {"cell_angstrom": [[7.749, 0.0, 0.0], [0.0, 12.645, 0.0], [0.0, 0.0, 31.228]], "elements": ["Ti", "Ti", "Ti", "Ti", "Ti", "Ti", "O", "O", "O", "O", "O", "O", "O", "O", "O", "O", "O", "O", "Pb", "Pb", "Pb", "Pb", "Pb", "Pb", "O", "O", "O", "O", "O", "O", "Ti", "Ti", "Ti", "Ti", "Ti", "Ti", "O", "O", "O", "O", "O", "O", "O", "O", "O", "O", "O", "O", "Pb", "Pb", "Pb", "Pb", "Pb", "Pb", "O", "O", "O", "O", "O", "O", "Ti", "Ti", "Ti", "Ti", "Ti", "Ti", "O", "O", "O", "O", "O", "O", "O", "O", "O", "O", "O", "O", "Pb", "Pb", "Pb", "Pb", "Pb", "Pb", "O", "O", "O", "O", "O", "O", "Pb", "Pb", "Pb", "Pb", "Pb", "Pb", "Pb", "Pb", "Pb", "Pb", "Pb", "Pb", "Pb", "Pb", "Pb", "Pb", "Pb", "Pb", "Pb", "Pb", "Pb", "Pb", "Pb", "Pb", "Pb", "Pb", "Pb", "Pb", "Pb", "Pb", "Pb", "Pb"], "positions_angstrom": [[1.923, 10.76, 15.035], [1.932, 2.251, 15.037], [1.921, 6.429, 15.079], [5.833, 10.71, 15.059], [5.837, 2.257, 15.087], [5.821, 6.462, 15.102], [1.928, 8.993, 15.166], [1.932, 0.487, 15.099], [1.93, 4.677, 15.105], [5.818, 8.961, 15.137], [5.82, 0.509, 15.104], [5.816, 4.713, 15.175], [7.751, 11.038, 15.272], [7.756, 2.591, 15.364], [7.77, 6.784, 15.291], [3.879, 11.042, 15.258], [3.856, 2.564, 15.191], [3.872, 6.78, 15.207], [-0.01, 0.049, 13.245], [-0.005, 4.264, 13.252], [0.008, 8.448, 13.342], [3.906, 0.058, 13.338], [3.896, 4.256, 13.383], [3.874, 8.453, 13.417], [1.933, 11.026, 13.22], [1.876, 2.582, 13.226], [1.917, 6.816, 13.247], [5.817, 11.032, 13.228], [5.856, 2.612, 13.25], [5.842, 6.805, 13.258], [1.947, 10.683, 11.233], [1.944, 2.268, 11.235], [1.944, 6.486, 11.249], [5.806, 10.678, 11.238], [5.807, 2.279, 11.243], [5.808, 6.489, 11.251], [1.935, 8.929, 11.273], [1.93, 0.509, 11.273], [1.928, 4.723, 11.291], [5.815, 8.924, 11.281], [5.818, 0.518, 11.296], [5.82, 4.723, 11.292], [-0.001, 11.07, 11.284], [-0.003, 2.647, 11.275], [0.001, 6.852, 11.286], [3.878, 11.061, 11.279], [3.874, 2.628, 11.306], [3.878, 6.84, 11.297], [0.0, 12.622, 9.332], [0.0, 4.192, 9.332], [0.0, 8.407, 9.332], [3.874, 12.622, 9.332], [3.874, 4.192, 9.332], [3.874, 8.407, 9.332], [1.937, 11.039, 9.332], [1.937, 2.609, 9.332], [1.937, 6.824, 9.332], [5.812, 11.039, 9.332], [5.812, 2.609, 9.332], [5.812, 6.824, 9.332], [1.937, 10.662, 7.343], [1.937, 2.232, 7.343], [1.937, 6.447, 7.343], [5.811, 10.662, 7.343], [5.811, 2.232, 7.343], [5.811, 6.447, 7.343], [1.939, 8.884, 7.339], [1.939, 0.454, 7.339], [1.939, 4.669, 7.339], [5.813, 8.884, 7.339], [5.813, 0.454, 7.339], [5.813, 4.669, 7.339], [0.0, 11.06, 7.377], [0.0, 2.63, 7.377], [0.0, 6.845, 7.377], [3.875, 11.06, 7.377], [3.875, 2.63, 7.377], [3.875, 6.845, 7.377], [7.746, 12.429, 5.5], [7.746, 3.999, 5.5], [7.746, 8.214, 5.5], [3.871, 12.429, 5.5], [3.871, 3.999, 5.5], [3.871, 8.214, 5.5], [1.937, 11.049, 5.501], [1.937, 2.619, 5.501], [1.937, 6.834, 5.501], [5.812, 11.049, 5.501], [5.812, 2.619, 5.501], [5.812, 6.834, 5.501], [8.816, 8.729, 17.887], [5.825, 7.228, 18.253], [10.585, 5.867, 18.184], [9.738, 13.523, 18.198], [6.772, 12.06, 18.094], [11.588, 10.564, 18.06], [7.722, 16.744, 17.787], [12.672, 15.051, 18.244], [11.087, 8.158, 20.506], [8.216, 6.462, 20.52], [5.382, 4.804, 20.474], [12.15, 12.761, 20.579], [9.173, 11.178, 20.5], [6.314, 9.6, 20.436], [10.128, 16.094, 20.402], [7.321, 14.409, 20.512], [8.727, 8.862, 23.251], [5.821, 7.282, 23.251], [10.664, 5.701, 23.251], [9.695, 13.604, 23.251], [6.79, 12.023, 23.251], [11.633, 10.443, 23.251], [7.758, 16.765, 23.251], [12.601, 15.184, 23.251], [11.148, 8.072, 25.728], [8.242, 6.491, 25.728], [5.337, 4.91, 25.728], [12.117, 12.814, 25.728], [9.211, 11.233, 25.728], [6.305, 9.652, 25.728], [10.18, 15.975, 25.728], [7.274, 14.394, 25.728]]}, "structure_relaxed_by_DFT": {"cell_angstrom": [[7.749, 0.0, 0.0], [0.0, 12.645, 0.0], [0.0, 0.0, 31.228]], "elements": ["Ti", "Ti", "Ti", "Ti", "Ti", "Ti", "O", "O", "O", "O", "O", "O", "O", "O", "O", "O", "O", "O", "Pb", "Pb", "Pb", "Pb", "Pb", "Pb", "O", "O", "O", "O", "O", "O", "Ti", "Ti", "Ti", "Ti", "Ti", "Ti", "O", "O", "O", "O", "O", "O", "O", "O", "O", "O", "O", "O", "Pb", "Pb", "Pb", "Pb", "Pb", "Pb", "O", "O", "O", "O", "O", "O", "Ti", "Ti", "Ti", "Ti", "Ti", "Ti", "O", "O", "O", "O", "O", "O", "O", "O", "O", "O", "O", "O", "Pb", "Pb", "Pb", "Pb", "Pb", "Pb", "O", "O", "O", "O", "O", "O", "Pb", "Pb", "Pb", "Pb", "Pb", "Pb", "Pb", "Pb", "Pb", "Pb", "Pb", "Pb", "Pb", "Pb", "Pb", "Pb", "Pb", "Pb", "Pb", "Pb", "Pb", "Pb", "Pb", "Pb", "Pb", "Pb", "Pb", "Pb", "Pb", "Pb", "Pb", "Pb"], "positions_angstrom": [[1.916, 10.75, 15.012], [1.935, 2.254, 15.024], [1.914, 6.454, 15.048], [5.831, 10.718, 15.035], [5.841, 2.262, 15.059], [5.81, 6.466, 15.068], [1.938, 8.982, 15.112], [1.934, 0.492, 15.051], [1.931, 4.698, 15.085], [5.812, 8.965, 15.092], [5.821, 0.51, 15.084], [5.81, 4.714, 15.124], [7.757, 11.031, 15.244], [7.75, 2.593, 15.311], [7.764, 6.791, 15.223], [3.877, 11.039, 15.184], [3.853, 2.569, 15.149], [3.877, 6.786, 15.163], [-0.009, 0.06, 13.236], [-0.007, 4.279, 13.265], [-0.005, 8.459, 13.326], [3.894, 0.071, 13.335], [3.879, 4.272, 13.381], [3.875, 8.473, 13.396], [1.919, 11.027, 13.201], [1.878, 2.598, 13.213], [1.926, 6.819, 13.22], [5.836, 11.038, 13.21], [5.857, 2.606, 13.229], [5.838, 6.811, 13.227], [1.944, 10.679, 11.226], [1.941, 2.27, 11.232], [1.942, 6.481, 11.24], [5.807, 10.679, 11.232], [5.808, 2.277, 11.238], [5.806, 6.481, 11.243], [1.935, 8.922, 11.249], [1.928, 0.506, 11.264], [1.926, 4.715, 11.27], [5.818, 8.922, 11.259], [5.822, 0.511, 11.27], [5.821, 4.713, 11.267], [0.0, 11.058, 11.257], [-0.002, 2.634, 11.253], [0.001, 6.838, 11.263], [3.876, 11.049, 11.265], [3.873, 2.617, 11.286], [3.876, 6.828, 11.267], [0.0, 12.622, 9.332], [0.0, 4.192, 9.332], [0.0, 8.407, 9.332], [3.874, 12.622, 9.332], [3.874, 4.192, 9.332], [3.874, 8.407, 9.332], [1.937, 11.039, 9.332], [1.937, 2.609, 9.332], [1.937, 6.824, 9.332], [5.812, 11.039, 9.332], [5.812, 2.609, 9.332], [5.812, 6.824, 9.332], [1.937, 10.662, 7.343], [1.937, 2.232, 7.343], [1.937, 6.447, 7.343], [5.811, 10.662, 7.343], [5.811, 2.232, 7.343], [5.811, 6.447, 7.343], [1.939, 8.884, 7.339], [1.939, 0.454, 7.339], [1.939, 4.669, 7.339], [5.813, 8.884, 7.339], [5.813, 0.454, 7.339], [5.813, 4.669, 7.339], [0.0, 11.06, 7.377], [0.0, 2.63, 7.377], [0.0, 6.845, 7.377], [3.875, 11.06, 7.377], [3.875, 2.63, 7.377], [3.875, 6.845, 7.377], [7.746, 12.429, 5.5], [7.746, 3.999, 5.5], [7.746, 8.214, 5.5], [3.871, 12.429, 5.5], [3.871, 3.999, 5.5], [3.871, 8.214, 5.5], [1.937, 11.049, 5.501], [1.937, 2.619, 5.501], [1.937, 6.834, 5.501], [5.812, 11.049, 5.501], [5.812, 2.619, 5.501], [5.812, 6.834, 5.501], [8.806, 8.712, 17.915], [5.816, 7.258, 18.178], [10.57, 5.781, 18.121], [9.69, 13.565, 18.16], [6.762, 12.075, 18.03], [11.611, 10.499, 18.017], [7.712, 16.676, 17.82], [12.586, 15.16, 18.164], [11.113, 8.1, 20.37], [8.203, 6.479, 20.394], [5.357, 4.848, 20.388], [12.131, 12.767, 20.391], [9.17, 11.193, 20.372], [6.3, 9.632, 20.364], [10.121, 16.066, 20.364], [7.27, 14.42, 20.383], [8.723, 8.853, 23.041], [5.817, 7.272, 23.041], [10.66, 5.692, 23.041], [9.692, 13.595, 23.041], [6.786, 12.014, 23.041], [11.629, 10.434, 23.041], [7.755, 16.756, 23.041], [12.598, 15.175, 23.041], [11.145, 8.063, 25.518], [8.239, 6.482, 25.518], [5.333, 4.901, 25.518], [12.113, 12.804, 25.518], [9.208, 11.224, 25.518], [6.302, 9.643, 25.518], [10.176, 15.966, 25.518], [7.27, 14.385, 25.518]]}, "run_times": ["search of a film's placings with PET-MAD (122 atoms): 88 s on 16 vCPUs (AMD EPYC).", "r²SCAN+rVV10 relaxation of a slab, 5 runs (32 to 122 atoms): 45 to 228 s each on 16 vCPUs (AMD EPYC).", "r²SCAN+rVV10 levels of a slab (122 atoms): 66 s on 16 vCPUs (AMD EPYC)."]}